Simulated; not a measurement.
{"formula": "BaMg7Al5", "space_group": "Imm2", "property": "Bader charges", "method": {"name": "r²SCAN, with Bader's analysis of the density", "program": "our DFT code", "known_error": "In our tests on over 100 crystals, our DFT code's and VASP's mean charges of an element differed by 0.01 e in the median, and by about 0.3 e at most, in perchlorates, where our DFT code's match a calculation with all the electrons."}, "notes": ["Sites are numbered by element in the order of the structure's list, and are given only where an element's atoms differ by 0.05 e or more.", "A Bader charge is not an oxidation state: in a salt it's usually smaller, and in an alloy it also counts how the atoms share the space.", "Our own script averages the atoms' charges, and gives any maximum of the density on a bond between two like atoms of a non-metal or metalloid to those atoms.", "Electrons between the atoms, as in an electride, count as an atom's unless the density has a maximum there."], "caution": "Some of these results are doubtful; see the notes after them.", "values": {"mean_charges_e": {"Ba": 0.98, "Mg": null, "Al": -1.76}, "charges_of_unlike_sites_e": {"Al1": -1.09, "Al2": -1.93}, "mean_basin_volumes_Å3": {"Ba": 28.3, "Mg": 9.9, "Al": 35.7}, "electrons_outside_the_atoms_per_formula_unit": null}, "structure": {"cell": {"a": 5.663, "b": 10.002, "c": 10.031}, "sites": [["Ba", "2a", 0, 0, 0], ["Mg", "2a", 0, 0, 0.3485], ["Mg", "2a", 0, 0, 0.6427], ["Mg", "2b", 0, 0.5, 0.2704], ["Mg", "4d", 0, 0.2845, 0.497], ["Mg", "4d", 0, 0.3539, 0.9939], ["Al", "2b", 0, 0.5, 0.7217], ["Al", "8e", 0.2493, 0.2542, 0.7466]], "relaxed_in": "r²SCAN", "starting_structure": "a calculated one from the Alexandria database"}, "ground_state": {"method": "r²SCAN", "program": "our DFT code", "energy_above_hull_meV_per_atom": 22, "magnetic_order": "none"}, "notes_on_the_results": {"notes": ["The density has maxima away from the nuclei, whose 0.77 electrons per formula unit belong to no atom.", "Some are so faint that a small change of the density could remove them. Mg has +1.23 e with them and about +1.12 without, so its charge is not settled.", "The basins leave out 3% of the cell, where the density is under 0.001 electrons per bohr³ or belongs to no atom."]}, "run_times": {"this_property": ["Our DFT code, r²SCAN single point with Bader charges (13 atoms, 320 k-points): 14 s on 16 vCPUs (AMD EPYC)."]}}